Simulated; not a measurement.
{"material": "amorphous La₅₁Ti₄₉ oxide", "nominal_atomic_percent": {"La": 18.58, "O": 63.57, "Ti": 17.85}, "how_its_cells_were_made": "The learned potential PET-MAD-S 1.6 cooled 6 melts of about 97 atoms (starting temperature 3600 to 4000 K) at 80 to 89 K/ps, with its pressure corrected to DFT's, to 45% of their starting temperature, and then to 300 K in a few ps. VASP, in r²SCAN+rVV10 without spin, then relaxed each glass's atoms and volume at 0 K. Springs kept the hot anions from pairing. So fast a quench leaves more disorder than a real glass has, and the composition may really crystallise or unmix.", "cell": "Number 2 of 6. One cell's values scatter about the glass's.", "atoms_in_the_cell": {"La": 18, "O": 61, "Ti": 17}, "structure": {"method": "A learned potential's quench, last relaxed in r²SCAN+rVV10 by our DFT code.", "cubic_cell_side_angstrom": 11.04, "positions_angstrom": {"La": [[9.88, 7.8, 3.19], [1.99, 9.85, 1.65], [2.05, 0.53, 5.8], [5.26, 2.24, 4.23], [4.89, 1.33, 0.41], [2.55, 9.65, 9.07], [8.95, 10.39, 0.72], [1.49, 4.98, 3.91], [5.3, 9.24, 6.42], [7.7, 2.02, 9.27], [6.62, 5.95, 4.43], [5.22, 6.18, 9.72], [10.94, 3.04, 7.53], [9.57, 10.38, 6.83], [10.57, 3.55, 0.35], [10.53, 7.58, 9.35], [9.17, 2.9, 4.2], [5.83, 8.83, 2.07]], "O": [[3.6, 8.24, 2.15], [4.21, 5.2, 7.76], [8.13, 6.46, 9.63], [8.62, 6.91, 5.08], [7.97, 9.47, 2.75], [6.87, 10.9, 10.67], [7.09, 2.48, 0.5], [0.96, 4.66, 6.17], [4.38, 9.88, 10.94], [0.26, 7.08, 5.18], [5.94, 2.42, 7.45], [9.34, 3.88, 9.12], [4.98, 3.19, 2.0], [9.79, 6.27, 7.6], [5.35, 4.21, 5.4], [9.45, 1.28, 8.07], [1.11, 10.74, 10.62], [3.34, 5.97, 0.18], [5.0, 8.32, 8.66], [0.94, 2.32, 9.82], [5.82, 5.31, 0.76], [10.2, 9.72, 4.67], [0.1, 2.5, 2.55], [9.7, 1.37, 10.77], [9.12, 4.16, 6.3], [9.01, 0.75, 2.99], [10.67, 1.21, 5.32], [3.81, 5.65, 2.99], [10.19, 5.06, 3.95], [2.25, 8.78, 4.42], [2.94, 1.04, 1.54], [4.48, 0.47, 5.93], [1.86, 4.3, 8.57], [2.67, 2.59, 4.2], [7.36, 1.51, 4.83], [0.34, 5.71, 10.81], [5.74, 10.78, 8.29], [10.78, 9.88, 2.15], [3.07, 2.28, 7.35], [7.21, 3.91, 3.25], [5.13, 7.9, 4.34], [2.18, 3.89, 1.73], [5.86, 0.05, 3.09], [0.89, 0.38, 7.93], [9.83, 9.93, 9.41], [6.58, 8.1, 10.94], [6.69, 4.3, 8.91], [1.54, 8.15, 10.74], [1.85, 7.02, 7.88], [7.4, 6.92, 2.32], [3.66, 0.99, 9.33], [9.4, 7.78, 0.64], [8.53, 4.88, 0.9], [0.3, 8.87, 7.23], [2.83, 6.47, 5.48], [3.84, 3.37, 10.5], [7.38, 9.93, 5.56], [6.88, 5.76, 6.93], [2.9, 9.46, 6.81], [1.45, 0.34, 3.49], [1.16, 6.88, 2.36]], "Ti": [[1.9, 2.07, 2.65], [4.65, 1.2, 7.63], [8.32, 5.24, 8.29], [2.68, 2.72, 9.27], [10.62, 0.07, 3.64], [5.81, 9.55, 9.9], [7.49, 10.89, 3.97], [7.98, 6.7, 0.57], [10.95, 0.5, 9.55], [6.91, 3.98, 1.44], [3.4, 7.49, 3.81], [9.92, 5.85, 5.71], [1.65, 6.59, 0.61], [3.89, 4.62, 1.44], [1.55, 8.06, 6.16], [2.36, 5.43, 7.22], [5.7, 4.34, 7.17]]}}, "density": {"method": "The volume that VASP's r²SCAN+rVV10 gave after the learned potential's quench.", "known_error": "It was 4% from the measured density (root mean square) in 45 oxide glasses and dense films.", "g_per_cm3": 5.29}, "thermal_conductivity": {"method": "Calculated by the harmonic theory of Allen and Feldman, in r²SCAN+rVV10 without spin, by our plane-wave PAW DFT code. That relaxed the cell's atoms again at its volume, to 0.003 eV/Å, and found its force constants by perturbation theory, at 500 eV and Γ. They were interpolated to 4×4×4 wavevectors, with the long-ranged forces of the Born charges. A mode's diffusivity sums its couplings to the others by the heat flux, and we gave that sum's delta function a Gaussian's standard deviation of 1.1 meV, which is four spacings of the lower half of the modes. The modes have Bose–Einstein statistics, and the structure is frozen at every temperature. Anharmonicity, the long free paths of sound waves, any electrons' heat and a film's interfaces are left out.", "known_error": "It usually reads low, and it failed its check on films. For about 55 bulk oxide glasses at room temperature, it gave a median 0.8 of the measured value, and 0.65 to 1.1 for eight in ten. About a quarter of those were measured as diffusivities, which we multiplied by our own heat capacities. For 19 oxide and nitride films the median was 0.8 too, but that range was 0.5 to 1.6, and it predicted the changes between one laboratory's films no better than assuming none. In–Zn and In–Ga–Zn oxides read 0.45 to 0.75, and no oxide of Hf or Zr could be checked. Other temperatures are nearly unchecked, and the cold values can be much lower still, as Si₃N₄'s was at 100 K.", "at_300_k_w_per_m_k": 0.781, "along_x_y_and_z_at_300_k_w_per_m_k": [0.748, 0.819, 0.777], "by_temperature_w_per_m_k": {"100 K": 0.397, "150 K": 0.543, "200 K": 0.65, "250 K": 0.727, "300 K": 0.781, "400 K": 0.85, "500 K": 0.888, "600 K": 0.91}}, "dielectric_response": {"method": "Perturbation theory in r²SCAN+rVV10 by our DFT code, on a shifted 2×2×2 mesh, with the ions' part from the harmonic modes at Γ. One soft mode can dominate that part in a cell.", "known_error": "These weren't themselves checked against measurements. In 356 oxide cells both constants were a median 2% above those of a method in VASP, whose static constant erred by about 25% against measured oxides. That one was 1.6 to 1.8 times too high for five of nine films with much La or Zr, and only 0.4 to 0.6 of the four highest measured constants, those of Nb₂O₅, SrTa₂O₆, LaLuO₃ and a bismuth borate.", "electronic_dielectric_constant": 4.55, "static_dielectric_constant": 23.6, "mean_born_charges_e": {"La": 4.29, "O": -2.54, "Ti": 4.56}}, "run_times": ["r²SCAN+rVV10 relaxation, perturbation theory with a field and Allen–Feldman sums in our DFT code (96 atoms): 591 s on 16 vCPUs (AMD EPYC)."]}